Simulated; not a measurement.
{"formula": "La2W3O12", "space_group": "C2/c", "property": "phonon spectrum", "method": {"name": "harmonic phonons by finite displacements in r²SCAN", "program": "The DFT code for the forces and phonopy 4.13 for the interpolation, with our own scripts for the force constants and sums", "known_error": "In our tests of r²SCAN on insulators without moments, the highest optical frequency at Γ, without any longitudinal shift, was typically 1.3% from the measured one (91 crystals) and the entropy at 298 K 1.2% (62), with nine in ten within about 6 and 4%, but one soft polar mode was 30% too low."}, "notes": ["The force constants are from frozen waves at 6 distinct wavevectors, on a superlattice that is at least 14 Å across.", "The LO–TO splitting is from Born charges and ε∞ found by perturbation theory with r²SCAN.", "The optical frequencies at Γ are without the shift of the longitudinal modes.", "The sums over the modes are given whether or not the crystal survives to each temperature, and leave out anharmonicity and thermal expansion.", "An instability between the calculated wavevectors could be missed, as could a weak one to a uniform strain.", "The Debye temperature is that of a Debye spectrum with the same mean frequency, and can lie far from the usual one, which rests on the sound waves.", "The dispersion's lines are in the reciprocal axes of the conventional cell, and run from Γ up to the wave that doubles the primitive cell. A point with * is interpolated, which is least sure for the lowest branches, and can make a real mode imaginary. At ζ = 0 the longitudinal modes have their shift for that direction. Only the lowest and the highest modes are listed, and … stands for the rest.", "Wavevectors q are in the reciprocal axes of the conventional cell. After ≡ comes the shortest equivalent one.", "The values leave out spin–orbit coupling.", "The remaining notes are on the crystal's structure and ground state.", "In a wide-gap oxide of Ti, V, Nb, Ta, Mo or W, the gap in r²SCAN is typically 0 to 15% below the measured edge of absorption, by our tests."], "structure": {"cell": {"a": 7.902, "b": 11.846, "c": 11.717, "beta": 109.42}, "sites": [["La", "8f", 0.1816, 0.1264, 0.096], ["W", "4e", 0, 0.8819, 0.25], ["W", "8f", 0.1543, 0.3537, 0.5464], ["O", "8f", 0.0123, 0.0404, 0.8853], ["O", "8f", 0.0685, 0.3001, 0.9617], ["O", "8f", 0.1179, 0.2126, 0.4266], ["O", "8f", 0.1373, 0.4613, 0.4413], ["O", "8f", 0.1909, 0.2043, 0.7803], ["O", "8f", 0.219, 0.4223, 0.69]], "relaxed_in": "r²SCAN", "starting_structure": "a calculated one from the Materials Project"}, "values": {"has_imaginary_modes": false, "highest_frequency_cm-1": 975, "optical_frequencies_at_gamma_cm-1": [37, 48, 60, 64, 66, 70, 74, 76, 88, 89, 95, 98, 103, 112, 120, 120, 121, 123, 130, 130, 143, 147, 148, 149, 150, 156, 157, 159, 166, 168, 176, 181, 192, 193, 197, 198, 210, 223, 228, 228, 232, 242, 242, 247, 254, 265, 276, 290, 292, 316, 318, 318, 332, 337, 339, 342, 342, 349, 351, 363, 365, 366, 375, 376, 385, 386, 387, 392, 393, 402, 417, 438, 459, 541, 542, 634, 637, 704, 705, 723, 730, 741, 742, 747, 786, 790, 806, 820, 821, 845, 866, 875, 906, 935, 936, 936, 939, 959, 960], "highest_longitudinal_frequency_at_gamma_cm-1": 975, "frequencies_at_zone_boundary_cm-1": {"q = (0, 0, 1/2)": [24, 24, 30, 30, 56, 56, 66, 66, 70, 70, 82, 82, 85, 85, 98, 98, 112, 112, 126, 126, 127, 127, 142, 142, 145, 145, 154, 154, 158, 158, 165, 165, 180, 180, 189, 189, 196, 196, 209, 209, 217, 217, 234, 234, 236, 236, 254, 254, 270, 270, 298, 298, 318, 318, 328, 328, 339, 339, 340, 340, 349, 349, 367, 367, 373, 373, 385, 385, 387, 387, 390, 390, 412, 412, 455, 455, 542, 542, 636, 636, 704, 704, 725, 725, 742, 742, 779, 779, 801, 801, 834, 834, 865, 865, 914, 914, 936, 936, 938, 938, 959, 959], "q = (1/2, 1/2, 1/2)": [40, 45, 51, 56, 58, 59, 64, 71, 74, 74, 81, 86, 93, 97, 102, 106, 109, 112, 117, 118, 129, 133, 133, 137, 142, 144, 144, 152, 153, 162, 166, 171, 172, 174, 179, 185, 194, 197, 202, 213, 217, 223, 224, 231, 248, 248, 256, 260, 265, 278, 295, 300, 301, 316, 323, 336, 339, 340, 344, 347, 358, 358, 360, 365, 372, 375, 378, 383, 385, 389, 404, 408, 411, 419, 421, 424, 540, 541, 661, 692, 704, 709, 711, 723, 732, 753, 764, 780, 803, 814, 829, 833, 850, 857, 892, 896, 930, 943, 946, 947, 961, 963], "q = (1/2, 1/2, 0)": [41, 52, 52, 57, 59, 60, 65, 66, 70, 72, 80, 84, 87, 94, 106, 107, 110, 115, 118, 122, 126, 127, 136, 138, 143, 149, 149, 154, 155, 160, 164, 167, 172, 177, 182, 184, 195, 196, 205, 208, 210, 224, 225, 228, 249, 249, 258, 259, 266, 276, 295, 300, 303, 314, 324, 332, 338, 338, 346, 351, 351, 361, 365, 369, 373, 378, 380, 380, 381, 389, 404, 406, 415, 416, 422, 424, 541, 541, 670, 688, 699, 699, 712, 726, 746, 750, 759, 788, 808, 811, 821, 826, 836, 882, 886, 896, 930, 944, 945, 947, 960, 963], "q = (1, 0, 0) ≡ (0, 1, 0)": [46, 48, 54, 56, 58, 69, 71, 71, 78, 78, 81, 88, 94, 95, 98, 99, 102, 104, 107, 120, 124, 132, 134, 136, 137, 144, 147, 149, 151, 154, 154, 158, 166, 179, 184, 189, 192, 194, 194, 206, 207, 217, 218, 223, 259, 261, 265, 267, 276, 282, 300, 309, 309, 320, 322, 323, 339, 340, 346, 348, 354, 359, 370, 372, 372, 375, 375, 378, 385, 393, 397, 397, 402, 415, 441, 462, 541, 542, 636, 636, 703, 705, 729, 732, 738, 747, 757, 789, 805, 810, 826, 841, 849, 861, 880, 882, 931, 935, 952, 954, 968, 968], "q = (1, 0, 1/2) ≡ (0, 1, 1/2)": [50, 50, 55, 55, 65, 65, 69, 69, 79, 79, 86, 86, 93, 93, 100, 100, 105, 105, 111, 111, 128, 128, 133, 133, 137, 137, 147, 147, 153, 153, 157, 157, 178, 178, 188, 188, 193, 193, 199, 199, 213, 213, 223, 223, 263, 263, 266, 266, 276, 276, 305, 305, 310, 310, 327, 327, 332, 332, 355, 355, 358, 358, 368, 368, 374, 374, 380, 380, 385, 385, 398, 398, 409, 409, 451, 451, 542, 542, 636, 636, 704, 704, 728, 728, 747, 747, 765, 765, 815, 815, 832, 832, 857, 857, 880, 880, 933, 933, 954, 954, 967, 967]}, "dispersion_cm-1": {"(ζ, 0, 0)": {"ζ = 0": [0, 0, 0, 37, 48, 60, 64, 66, 70, 74, 76, 88, 89, 95, 98, 103, 113, "…", 936, 936, 939, 959, 960], "ζ = 1/2*": [38, 46, 49, 57, 62, 62, 64, 64, 69, 75, 78, 87, 91, 93, 95, "…", 935, 946, 947, 961, 963], "ζ = 1": [46, 48, 54, 56, 58, 69, 71, 71, 78, 78, 81, 88, 94, 95, 98, 99, "…", 935, 952, 954, 968, 969]}, "(0, ζ, 0)": {"ζ = 0": [0, 0, 0, 37, 48, 60, 64, 66, 71, 74, 76, 89, 89, 95, 98, 103, 112, "…", 936, 939, 950, 960, 975], "ζ = 1/2*": [26, 34, 44, 51, 56, 62, 66, 67, 73, 77, 78, 82, 87, 95, 104, "…", 937, 948, 952, 963, 973], "ζ = 1": [46, 48, 54, 56, 58, 69, 71, 71, 78, 78, 81, 88, 94, 95, 98, 99, "…", 935, 952, 954, 968, 969]}, "(0, 0, ζ)": {"ζ = 0": [0, 0, 0, 37, 48, 60, 64, 66, 70, 74, 76, 88, 89, 95, 98, 103, 112, "…", 936, 936, 939, 959, 960], "ζ = 1/4*": [13, 15, 31, 33, 43, 62, 65, 66, 69, 73, 78, 86, 87, 93, 99, "…", 936, 937, 939, 959, 960], "ζ = 1/2": [24, 24, 30, 30, 56, 56, 66, 66, 70, 70, 82, 82, 85, 85, 98, 98, 112, 112, 126, 126, 127, 127, 142, 142, 145, 145, 154, 154, 158, 158, "…", 865, 865, 914, 914, 936, 936, 938, 938, 959, 959]}}, "density_of_states": {"bin_width_cm-1": 50, "percent_of_modes": [3, 11, 12, 11, 7, 6, 8, 11, 4, 0, 2, 0, 1, 1, 5, 2, 4, 3, 4, 3]}, "mean_frequency_cm-1": 368, "mean_frequency_by_element_cm-1": {"La": 133, "W": 194, "O": 451}, "debye_temperature_of_the_mean_frequency_K": 706, "widest_gap_cm-1": 92, "branch_groups": [{"branches": 76, "range_cm-1": [0, 479], "kinetic_energy_percent": {"O": 63, "W": 21, "La": 16}}, {"branches": 2, "range_cm-1": [540, 542], "kinetic_energy_percent": {"O": 100}}, {"branches": 18, "range_cm-1": [634, 922], "kinetic_energy_percent": {"O": 91}}, {"branches": 6, "range_cm-1": [930, 975], "kinetic_energy_percent": {"O": 97}}], "zero_point_energy_meV_per_atom": 68.4, "vibrational_free_energy_meV_per_atom": {"50 K": 68, "100 K": 66, "200 K": 53, "298 K": 34, "600 K": -62, "1000 K": -243}, "vibrational_entropy_J_per_K_mol_atoms": {"50 K": 2.5, "100 K": 7.2, "200 K": 15.8, "298 K": 22.7, "600 K": 37.3, "1000 K": 49.3}, "isochoric_heat_capacity_J_per_K_mol_atoms": {"50 K": 4.4, "100 K": 9.5, "200 K": 15.5, "298 K": 18.7, "600 K": 22.8, "1000 K": 24.1}, "isochoric_specific_heat_at_298_K_J_per_g_K": 0.312, "mean_on_site_force_constant_N_per_m": {"La": 175, "W": 943, "O": 261}, "rms_displacement_along_one_axis_at_298_K_Å": {"La": 0.08, "W": 0.084, "O": 0.111}, "rms_displacement_along_one_axis_at_0_K_Å": {"La": 0.034, "W": 0.031, "O": 0.062}, "rms_displacement_by_axis_at_298_K_Å": {"La": {"a": 0.08, "b": 0.079, "c": 0.082}, "W": {"a": 0.081, "b": 0.082, "c": 0.086}, "O": {"a": 0.11, "b": 0.109, "c": 0.114}}}, "measured": ["Measured: highest zone-centre phonon 950 cm⁻¹ (alpha, modulated scheelite-type, powder, 300 K, Raman scattering).", "Measured: standard entropy 343 J/(mol K).", "Measured: standard entropy 343 J/(mol K), or 20.2 J/(K·mol of atoms)."], "ground_state": {"method": "r²SCAN", "program": "dft", "energy_above_hull_meV_per_atom": 0, "magnetic_order": "none"}, "notes_on_the_results": {"notes": ["The zone's boundary is listed only where a wave doubles the cell. The softest mode there has 55% of its kinetic energy on W, 26% on La and 19% on O, and moves the atoms mostly along a."]}, "run_times": {"this_property": ["r²SCAN single point (34 atoms, 24 k-points): 27 s on 4 vCPUs (AMD EPYC).", "r²SCAN single point, 232 runs: from 12 s (34 atoms, 24 k-points) to 43 s (68 atoms, 12 k-points) on 16 vCPUs (AMD EPYC), summing to 1.8 h.", "r²SCAN DFPT permittivity and Born charges with their ground state (34 atoms, 18 k-points, further k-points of its own for the field's response): 27 s on 16 vCPUs (AMD EPYC).", "phonopy, phonon spectrum and thermal properties from given force constants (34 atoms): 14 s on 4 vCPUs (AMD EPYC).", "phonopy, phonon density of states from given force constants (34 atoms): 5 s on 4 vCPUs (AMD EPYC).", "phonopy, phonon dispersion from given force constants (34 atoms): 3 s on 4 vCPUs (AMD EPYC).", "Together these used 29 vCPU-hours."]}}